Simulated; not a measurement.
{"formula": "C28H28N2NiO2S4", "space_group": "P-1", "property": "Bader charges", "method": {"name": "r²SCAN+rVV10, with Bader's analysis of the density", "program": "our DFT code", "known_error": "In our tests on over 100 crystals, our DFT code's and VASP's mean charges of an element differed by 0.01 e in the median, and by about 0.3 e at most, in perchlorates, where our DFT code's match a calculation with all the electrons."}, "notes": ["Sites are numbered by element in the order of the structure's list, and are given only where an element's atoms differ by 0.05 e or more.", "A Bader charge is not an oxidation state: in a salt it's usually smaller, and in an alloy it also counts how the atoms share the space.", "Our own script averages the atoms' charges, and gives any maximum of the density on a bond between two like atoms of a non-metal or metalloid to those atoms.", "The remaining notes are on the crystal's structure and ground state.", "Without a U, the gap in r²SCAN+rVV10 of a compound with moments on an open d shell can be several times too narrow.", "r²SCAN+rVV10 can choose the wrong magnetic order, or give one to a crystal that really has none."], "caution": "The crystal's structure or ground state is in some doubt; see the notes after the results.", "values": {"mean_charges_e": {"N": -1.32, "H": 0.06, "Ni": 0.99, "C": 0.08, "O": -1.15, "S": -0.03}, "charges_of_unlike_sites_e": {"H1": 0.08, "H2": 0.06, "H3": 0.06, "H4": 0.04, "H5": 0.09, "H6": 0.09, "H7": 0.05, "H8": 0.07, "H9": 0.06, "H10": 0.03, "H11": 0.03, "H12": 0.04, "H13": 0.06, "H14": 0.09, "C1": -0.04, "C2": 0.0, "C3": 0.52, "C4": 0.52, "C5": -0.03, "C6": -0.03, "C7": 0.05, "C8": -0.04, "C9": -0.01, "C10": -0.04, "C11": -0.05, "C12": -0.04, "C13": -0.04, "C14": 0.43}, "mean_basin_volumes_Å3": {"N": 11.9, "H": 6.6, "Ni": 10.2, "C": 10.5, "O": 13.0, "S": 28.2}}, "structure": {"cell": {"a": 6.436, "b": 9.487, "c": 11.658, "alpha": 71.29, "beta": 87.17, "gamma": 79.88}, "sites": [["N", "2i", 0.0206, 0.7727, 0.0934], ["H", "2i", 0.0545, 0.3446, 0.2538], ["H", "2i", 0.0311, 0.2321, 0.5972], ["H", "2i", 0.1422, 0.1219, 0.4335], ["H", "2i", 0.2325, 0.606, 0.9466], ["H", "2i", 0.2574, 0.2334, 0.984], ["H", "2i", 0.298, 0.7591, 0.1802], ["H", "2i", 0.278, 0.3542, 0.6747], ["H", "2i", 0.3272, 0.4824, 0.2916], ["H", "2i", 0.2534, 0.7438, 0.5764], ["H", "2i", 0.3578, 0.5976, 0.8112], ["H", "2i", 0.4212, 0.4456, 0.9467], ["H", "2i", 0.362, 0.6363, 0.4124], ["H", "2i", 0.4235, 0.1976, 0.2294], ["H", "2i", 0.4603, 0.0123, 0.3315], ["Ni", "1a", 0, 0, 0], ["C", "2i", 0.0445, 0.4651, 0.2093], ["C", "2i", 0.1233, 0.4553, 0.8692], ["C", "2i", 0.1284, 0.3011, 0.9236], ["C", "2i", 0.181, 0.695, 0.1689], ["C", "2i", 0.1969, 0.5414, 0.2296], ["C", "2i", 0.1867, 0.2399, 0.5579], ["C", "2i", 0.1921, 0.9278, 0.8019], ["C", "2i", 0.2488, 0.1779, 0.4661], ["C", "2i", 0.2934, 0.5297, 0.895], ["C", "2i", 0.3262, 0.3071, 0.6023], ["C", "2i", 0.4106, 0.7482, 0.5392], ["C", "2i", 0.4499, 0.1848, 0.416], ["C", "2i", 0.4723, 0.6882, 0.446], ["C", "2i", 0.495, 0.8766, 0.6869], ["O", "2i", 0.2713, 0.8891, 0.7066], ["S", "2i", 0.0736, 0.0473, 0.1866], ["S", "2i", 0.343, 0.9502, 0.9074]], "relaxed_in": "r²SCAN+rVV10", "starting_structure": "a measured one from the Crystallography Open Database"}, "ground_state": {"method": "r²SCAN+rVV10", "program": "our DFT code", "energy_above_hull_meV_per_atom": 183, "magnetic_order": "ferromagnetic", "kind_of_order_is_decided_in_this_method": false}, "notes_on_the_results": {"notes": ["The remaining notes are on the crystal's structure and ground state.", "Its volume ends 7% smaller than in the measured structure from which it began. The calculation leaves out thermal and zero-point expansion.", "The magnetic order is undecided, since the lowest states are too close to rank with confidence."]}, "run_times": {"this_property": ["Our DFT code, r²SCAN+rVV10 single point with Bader charges (65 atoms, 72 k-points, spin-polarised): 98 s on 16 vCPUs (AMD EPYC)."]}}